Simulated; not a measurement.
{"formula": "Sr2Co2O5", "space_group": "Pm", "property": "electric field gradients and quadrupole couplings", "method": {"name": "r²SCAN+U (U = 2.3 eV on Co)", "program": "dft", "known_error": "In our tests on 74 crystals, none a known magnet or with a U, 83 quadrupole couplings lay typically 10% from the measured ones, but small ones can be far off, and in four salts with nearly degenerate d orbitals Fe's Mössbauer splittings were mostly 1.6 to 3 times too large."}, "notes": ["The gradients are for atoms at rest. Vzz is the tensor's principal value of largest size. A coupling is the size of eQVzz/h, for the isotope's tabulated quadrupole moment Q (Stone, IAEA, INDC(NDS)-0833, 2021). A site's number counts its element's sites in the structure's order.", "The gradients are those of the magnetic state, whose order, uneven filling of the orbitals or slight distortion can give a site a gradient or an asymmetry that the structure's symmetry forbids. Where it makes a site's atoms differ, the largest is given. An NQR line leaves out the hyperfine field of that order, which would split it.", "The remaining notes are on the crystal's structure and ground state.", "r²SCAN+U can choose the wrong magnetic order, or give one to a crystal that really has none.", "With a U, an order of the d orbitals can distort a crystal far more than it really does."], "caution": "Some of these results are doubtful; see the notes after them.", "structure": {"cell": {"a": 5.369, "b": 16.111, "c": 5.511, "beta": 90.06}, "sites": [["Sr", "2c", 0, 0.1385, 0], ["Sr", "2c", 0.0017, 0.356, 0.9768], ["Sr", "2c", 0.4998, 0.1385, 0.478], ["Sr", "2c", 0.5034, 0.357, 0.4992], ["Co", "1a", 0.464, 0, 0.9261], ["Co", "1a", 0.964, 0, 0.5522], ["Co", "1b", 0.0506, 0.5, 0.4112], ["Co", "1b", 0.5422, 0.5, 0.0399], ["Co", "2c", 0.0018, 0.2427, 0.4885], ["Co", "2c", 0.5019, 0.2437, 0.9897], ["O", "1a", 0.1084, 0, 0.8714], ["O", "1a", 0.6087, 0, 0.6072], ["O", "1b", 0.385, 0.5, 0.358], ["O", "1b", 0.8968, 0.5, 0.1164], ["O", "2c", 0.0133, 0.107, 0.4536], ["O", "2c", 0.2501, 0.255, 0.2384], ["O", "2c", 0.2521, 0.2447, 0.7373], ["O", "2c", 0.4937, 0.3952, 0.9505], ["O", "2c", 0.5124, 0.1072, 0.024], ["O", "2c", 0.7512, 0.2547, 0.2413], ["O", "2c", 0.7528, 0.2442, 0.739], ["O", "2c", 0.9852, 0.4003, 0.5355]], "relaxed_in": "r²SCAN+U (U = 2.3 eV on Co)", "starting_structure": "a calculated one from the Open Quantum Materials Database"}, "values": {"sites": {"Sr1": {"Vzz_1e21_V_per_m2": -5.21, "asymmetry": 0.38, "isotope": "87Sr", "quadrupole_coupling_size_MHz": 38.4, "highest_NQR_line_MHz": 6.32}, "Sr2": {"Vzz_1e21_V_per_m2": -4.2, "asymmetry": 0.5, "isotope": "87Sr", "quadrupole_coupling_size_MHz": 31.0, "highest_NQR_line_MHz": 5.06}, "Sr3": {"Vzz_1e21_V_per_m2": -5.13, "asymmetry": 0.4, "isotope": "87Sr", "quadrupole_coupling_size_MHz": 37.9, "highest_NQR_line_MHz": 6.22}, "Sr4": {"Vzz_1e21_V_per_m2": -3.47, "asymmetry": 0.88, "isotope": "87Sr", "quadrupole_coupling_size_MHz": 25.6, "highest_NQR_line_MHz": 3.99}, "Co1": {"Vzz_1e21_V_per_m2": 7.34, "asymmetry": 0.97, "isotope": "59Co", "quadrupole_coupling_size_MHz": 74.5, "highest_NQR_line_MHz": 14.3}, "Co2": {"Vzz_1e21_V_per_m2": 7.43, "asymmetry": 0.97, "Vzz_axis": "along b", "isotope": "59Co", "quadrupole_coupling_size_MHz": 75.4, "highest_NQR_line_MHz": 14.5}, "Co3": {"Vzz_1e21_V_per_m2": -6.37, "asymmetry": 0.06, "Vzz_axis": "along b", "isotope": "59Co", "quadrupole_coupling_size_MHz": 64.7, "highest_NQR_line_MHz": 13.9}, "Co4": {"Vzz_1e21_V_per_m2": -4.53, "asymmetry": 0.0, "Vzz_axis": "at 72° to its shortest bond (to O)", "isotope": "59Co", "quadrupole_coupling_size_MHz": 46.0, "highest_NQR_line_MHz": 9.86}, "Co5": {"Vzz_1e21_V_per_m2": -10.8, "asymmetry": 0.46, "Vzz_axis": "at 68° to its shortest bond (to O)", "isotope": "59Co", "quadrupole_coupling_size_MHz": 109, "highest_NQR_line_MHz": 22.9}, "Co6": {"Vzz_1e21_V_per_m2": -10.4, "asymmetry": 0.55, "Vzz_axis": "at 68° to its shortest bond (to O)", "isotope": "59Co", "quadrupole_coupling_size_MHz": 106, "highest_NQR_line_MHz": 22.0}, "O1": {"Vzz_1e21_V_per_m2": 4.55, "asymmetry": 0.87, "isotope": "17O", "quadrupole_coupling_size_MHz": 2.82, "highest_NQR_line_MHz": 0.761}, "O2": {"Vzz_1e21_V_per_m2": 4.57, "asymmetry": 0.86, "isotope": "17O", "quadrupole_coupling_size_MHz": 2.83, "highest_NQR_line_MHz": 0.766}, "O3": {"Vzz_1e21_V_per_m2": 6.64, "asymmetry": 0.76, "isotope": "17O", "quadrupole_coupling_size_MHz": 4.11, "highest_NQR_line_MHz": 1.13}, "O4": {"Vzz_1e21_V_per_m2": 7.09, "asymmetry": 0.63, "isotope": "17O", "quadrupole_coupling_size_MHz": 4.39, "highest_NQR_line_MHz": 1.23}, "O5": {"Vzz_1e21_V_per_m2": 5.58, "asymmetry": 0.05, "isotope": "17O", "quadrupole_coupling_size_MHz": 3.46, "highest_NQR_line_MHz": 1.04}, "O6": {"Vzz_1e21_V_per_m2": 12.2, "asymmetry": 0.13, "isotope": "17O", "quadrupole_coupling_size_MHz": 7.54, "highest_NQR_line_MHz": 2.26}, "O7": {"Vzz_1e21_V_per_m2": 12.5, "asymmetry": 0.11, "isotope": "17O", "quadrupole_coupling_size_MHz": 7.74, "highest_NQR_line_MHz": 2.32}, "O8": {"Vzz_1e21_V_per_m2": 3.49, "asymmetry": 0.23, "isotope": "17O", "quadrupole_coupling_size_MHz": 2.16, "highest_NQR_line_MHz": 0.641}, "O9": {"Vzz_1e21_V_per_m2": 5.56, "asymmetry": 0.05, "isotope": "17O", "quadrupole_coupling_size_MHz": 3.44, "highest_NQR_line_MHz": 1.03}, "O10": {"Vzz_1e21_V_per_m2": 12.2, "asymmetry": 0.12, "isotope": "17O", "quadrupole_coupling_size_MHz": 7.55, "highest_NQR_line_MHz": 2.26}, "O11": {"Vzz_1e21_V_per_m2": 12.5, "asymmetry": 0.1, "isotope": "17O", "quadrupole_coupling_size_MHz": 7.76, "highest_NQR_line_MHz": 2.32}, "O12": {"Vzz_1e21_V_per_m2": 4.68, "asymmetry": 0.14, "isotope": "17O", "quadrupole_coupling_size_MHz": 2.9, "highest_NQR_line_MHz": 0.866}}}, "ground_state": {"method": "r²SCAN+U", "program": "dft", "energy_above_hull_meV_per_atom": 25, "magnetic_order": "ferrimagnetic", "kind_of_order_is_decided_in_this_method": false}, "notes_on_the_results": {"notes": ["By Löwdin's projections, Co2's d orbitals hold 6.99 electrons, and dxy + dx²−y² − (dxz + dyz)/2 − dz² is +0.57, with z along the axis of Vzz; Co5's d orbitals hold 7.16 electrons, and dxy + dx²−y² − (dxz + dyz)/2 − dz² is −0.56, with z along the axis of Vzz; Co6's d orbitals hold 7.16 electrons, and dxy + dx²−y² − (dxz + dyz)/2 − dz² is −0.53, with z along the axis of Vzz. These counts move charge from anions to cations, so they compare only between sites with like neighbours, and to about 0.03 electron. A positive imbalance makes Vzz more positive, but uneven p orbitals, which aren't counted, often outweigh it.", "At Sr1, Sr2, Sr3, Sr4, O1, O2, O3, O4, O5, O6, O7, O8, O9, O10, O11 and O12, a coarser mesh of k-points may change the gradient by up to a quarter, or by 0.04 × 10²¹ V/m² where it is small.", "Where the asymmetry is near 1, Vzz's sign and axis say little.", "The remaining notes are on the crystal's structure and ground state.", "The crystal's relaxation began in space group Pnma with 36 atoms in the primitive cell, and didn't keep that symmetry.", "Another structure of this formula, one from the Materials Project in space group Pnma, lies 23 meV per atom below the crystal.", "The electrons with a U may settle in several states, and this is the lowest that a search found in this cell.", "The crystal comes out as a metal with its U, which suits insulators: a U favours moments, and an order of charges or orbitals that would open a gap can be missed."]}, "run_times": {"this_property": ["r²SCAN+U single point with electric field gradients, 2 runs (36 atoms, spin-polarised): 4.1 min (120 k-points) and 15 min (200 k-points) on 16 vCPUs.", "r²SCAN+U single point (36 atoms, 196 k-points, spin-polarised): 8.5 min on 16 vCPUs (AMD EPYC).", "Together these used 7.3 vCPU-hours."]}}